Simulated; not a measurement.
{"formula": "Y2Ni3PdGe4", "space_group": "P-4m2", "property": "electron–phonon coupling and superconductivity", "method": {"name": "Harmonic phonons and their coupling to the electrons by linear response in r²SCAN, without spin–orbit coupling, and then the isotropic Eliashberg equations, with an assumed μ* of 0.13, the conventional value (arXiv:cond-mat/9604124), which we take at the phonons' root mean square energy", "program": "dft", "known_error": "In our tests on 39 superconductors it gave 0.3 to 5.5 times the measured transition temperature, and typically 1.3 times, on 20 its λ was typically 1.5 times the value inferred from experiment, and a few metals that hardly superconduct, or don't, got transitions of up to 12 K."}, "notes": ["The mesh of phonons stands for a supercell 12 Å wide. The electrons' smearing of 0.4 eV, with which the phonons were calculated, can hide a weak charge-density wave. For the sums over the Fermi surface, the phonons and their coupling were interpolated onto a much denser mesh.", "In our test, V and two compounds of Ni got three to five times their measured transitions, and other crystals that are rich in V, Cr or Ni may too.", "Our own script gets the gap at 0 K, which is Δ and not 2Δ, from the isotropic transition by Mitrović's fit, the coherence length from that gap, and the penetration depth from λ and the plasma energy, as means over directions for a crystal without defects."], "caution": "Some of these results are doubtful; see the notes after them.", "structure": {"cell": {"a": 4.094, "c": 9.725}, "sites": [["Y", "2g", 0, 0.5, 0.2552], ["Ni", "1a", 0, 0, 0], ["Ni", "2g", 0, 0.5, 0.6206], ["Pd", "1b", 0.5, 0.5, 0], ["Ge", "1c", 0.5, 0.5, 0.5], ["Ge", "1d", 0, 0, 0.5], ["Ge", "2g", 0, 0.5, 0.8591]], "relaxed_in": "r²SCAN", "starting_structure": "a calculated one from the Alexandria database"}, "values": {"electron_phonon_coupling_lambda": 0.44, "lambda_by_the_element_that_moves": {"Y": 0.1, "Ni": 0.11, "Pd": 0.06, "Ge": 0.16}, "three_lowest_branches_share_of_lambda_percent": 24, "most_strongly_coupled_share_of_the_zone_that_gives_half_of_lambda_percent": 46, "superconducting_temperature_K": 0.48, "superconducting_temperature_at_other_mu_star_K": {"0.10": 0.99, "0.16": 0.19}, "superconducting_temperature_anisotropic_K": 0.61, "superconducting_temperature_by_mcmillans_formula_K": 0.56, "superconducting_temperature_by_allen_and_dynes_formula_K": 0.57, "superconducting_gap_meV": 0.074, "london_penetration_depth_nm": 49, "coherence_length_nm": 1000, "sommerfeld_coefficient_with_phonon_enhancement_mJ_per_K2_per_mol_of_formula_units": 18, "states_of_both_spins_at_fermi_level_per_eV_per_atom": 0.53, "plasma_energy_eV": 4.8, "root_mean_square_fermi_speed_1e6_m_per_s": 0.52, "coupling_weighted_logarithmic_mean_phonon_energy_meV": 14, "coupling_weighted_root_mean_square_phonon_energy_meV": 17, "lambda_times_mean_square_phonon_energy_meV2": 130, "phonon_energy_below_which_half_of_lambda_lies_meV": 15, "highest_phonon_energy_meV": 35}, "ground_state": {"method": "r²SCAN", "program": "dft", "energy_above_hull_meV_per_atom": 7, "magnetic_order": "none"}, "notes_on_the_results": {"notes": ["The anisotropic transition temperature is from equations that let the gap vary over the Fermi surface, and follow the density of states away from the Fermi level. At a quarter of that temperature, the middle 90% of the states at the Fermi level have gaps of 0.043 to 0.109 meV, a spread of 75% of their mean. With a transition under 1 K, that spread is unsure, and isn't among the values.", "With an eighth of the points on the mesh for the Fermi surface, λ comes out 1% higher, and the transition within 0.1 K. The full mesh's density of states is within 3% of the converged one. The phonons' own mesh wasn't refined. At q = (0, 0, 0.5), q = (0.5, 0, 0.5) and q = (0.5, 0.5, 0.5) in the reciprocal axes of the cell that is given, where a distortion would double the primitive cell, the phonons are merely interpolated, so an instability there could be missed.", "A run warned that the anisotropic equations gave gaps of both signs. An assumed μ* can then stand for too little repulsion, so their transition temperature may be too high."]}, "run_times": {"this_property": ["r²SCAN single point, 2 runs (10 atoms): 14 s (64 k-points) and 80 s (576 k-points) on 4 vCPUs (Intel Xeon).", "r²SCAN relaxation (10 atoms, 256 k-points, 4 steps): 24 s on 16 vCPUs (Intel Xeon).", "r²SCAN DFPT electron–phonon coupling with its ground state, Boltzmann resistivity and Eliashberg equations (10 atoms, 216 k-points, 8-point q-mesh, 4,096-point fine k- and q-mesh): 38 min on 60 vCPUs (Intel Xeon).", "Together these used 39 vCPU-hours."]}}